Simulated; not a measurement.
{"formula": "Au2Ga2Bi", "space_group": "I4/mmm", "property": "Bader charges", "method": {"name": "r²SCAN, with Bader's analysis of the density", "program": "our DFT code", "known_error": "In our tests on over 100 crystals, our DFT code's and VASP's mean charges of an element differed by 0.01 e in the median, and by about 0.3 e at most, in perchlorates, where our DFT code's match a calculation with all the electrons."}, "notes": ["A Bader charge is not an oxidation state: in a salt it's usually smaller, and in an alloy it also counts how the atoms share the space.", "Our own script averages the atoms' charges, and gives any maximum of the density on a bond between two like atoms of a non-metal or metalloid to those atoms.", "Electrons between the atoms, as in an electride, count as an atom's unless the density has a maximum there.", "The values leave out spin–orbit coupling."], "structure": {"cell": {"a": 4.045, "c": 12.432}, "sites": [["Au", "4e", 0, 0, 0.3856], ["Ga", "4d", 0, 0.5, 0.25], ["Bi", "2a", 0, 0, 0]], "relaxed_in": "r²SCAN", "starting_structure": "a calculated one from the Alexandria database"}, "values": {"mean_charges_e": {"Au": -0.83, "Ga": 0.56, "Bi": 0.54}, "mean_basin_volumes_Å3": {"Au": 23.2, "Ga": 14.8, "Bi": 25.7}}, "ground_state": {"method": "r²SCAN", "program": "our DFT code", "energy_above_hull_meV_per_atom": 97, "magnetic_order": "none"}, "run_times": {"this_property": ["Our DFT code, r²SCAN single point with Bader charges (5 atoms, 864 k-points): 13 s on 4 vCPUs (AMD EPYC)."]}}